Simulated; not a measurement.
{"formula": "Ba2Zr6PCl17", "space_group": "I4/m", "property": "refractive index and optical absorption", "method": {"name": "r²SCAN+rVV10 by independent particles, moved to HSE06's gap, without excitons, local fields, phonons or spin–orbit coupling", "program": "dft", "known_error": "We have no test on magnets, and in our tests on 54 other crystals with direct gaps over 1.2 eV, it missed the refractive index measured below the gap by 3% on average."}, "notes": ["In a magnet one shift for all transitions is crude, and those within an ion's own shell, which colour many such crystals, are missing.", "The onsets share the error of HSE06's gap. We have no test on such magnets, and in our tests on 44 magnetic insulators of 3d metals HSE06 missed the measured gap by 0.7 eV on average.", "Coordinates of k are in the reciprocal axes of the conventional cell.", "The remaining notes are on the crystal's structure and ground state.", "r²SCAN+rVV10 can choose the wrong magnetic order, or give one to a crystal that really has none."], "caution": "The crystal's structure or ground state is in some doubt; see the notes after the results.", "structure": {"cell": {"a": 11.43, "c": 10.024}, "sites": [["Ba", "4d", 0, 0.5, 0.25], ["Zr", "4e", 0, 0, 0.24], ["Zr", "8h", 0.0807, 0.1928, 0], ["P", "2a", 0, 0, 0], ["Cl", "2b", 0, 0, 0.5], ["Cl", "8h", 0.1484, 0.4093, 0], ["Cl", "8h", 0.1212, 0.7048, 0], ["Cl", "16i", 0.0842, 0.2124, 0.2559]], "relaxed_in": "r²SCAN+rVV10", "starting_structure": "a guess, made by putting other elements into another crystal's structure, and relaxing or resizing it with learned potentials"}, "values": {"refractive_index_at_long_wavelengths": 2.76, "electronic_permittivity": 7.61, "refractive_index_at_589_nm": 2.54, "refractive_index_at_589_nm_by_polarisation": {"across c": 2.53, "along c": 2.56}, "birefringence_at_long_wavelengths": 0.082, "birefringence_at_589_nm": 0.027, "abbe_number": null, "onset_of_direct_absorption_at_1_per_μm_eV": 0.88, "onset_above_band_gap_eV": 0.04, "onset_of_direct_absorption_at_10_per_μm_eV": 0.88, "direct_absorption_at_589_nm_per_μm": 0, "efficiency_of_an_ideal_solar_cell_0.5_μm_thick_by_direct_absorption_percent": 16.5}, "ground_state": {"method": "r²SCAN+rVV10", "program": "dft", "energy_above_hull_meV_per_atom": 45, "magnetic_order": "antiferromagnetic"}, "notes_on_the_results": {"notes": ["Every transition is moved up by 0.35 eV, which makes the least direct gap 0.88 eV, as in HSE06. The band gap in HSE06 is 0.84 eV, and without phonons nothing is absorbed between the two.", "The transition across r²SCAN+rVV10's least direct gap, at the zone-boundary point k = (0.5, 0.5, 0.5), is weak: its Kane energy 2|p|²/m is 0.04 eV, as a mean over polarisations (0.00 across c and 0.13 along c). The first transition at that point whose mean Kane energy is 1 eV or more lies 1.87 eV higher. But absorption is strong just above that gap, so the transition across the least direct gap doesn't describe the edge.", "Up to 8 eV, the mean ε₂, smoothed by 0.1 eV, has peaks of 8.5 at 1.1 eV, 14 at 3.0 eV and 4.7 at 6.1 eV.", "The mean index rises by 0.7928 from 656 to 486 nm, for an Abbe number of 1.9, which doesn't count, since the crystal absorbs at or near those wavelengths.", "Sunlight (AM1.5G) offers 52.4 mA/cm² above the band gap of 0.84 eV, of which a film 500 nm thick on a mirror, with no reflection at its front, absorbs 32.9. With only the radiative loss of a perfect absorber with that gap, a film's efficiency would be 16.5%.", "The remaining notes are on the crystal's structure and ground state.", "In r²SCAN+rVV10, a gap as narrow as this crystal's is often half the real one, or less."]}, "run_times": {"this_property": ["HSE06 single point with band energies (26 atoms, 16 k-points, bands at 4 k-points, spin-polarised): 5.5 min on 16 vCPUs (Intel Xeon).", "r²SCAN+rVV10 single point with independent-particle optics (26 atoms, 4×4×4 k-mesh, 267 bands, k·p interpolation between the k-points, spin-polarised): 97 s on 16 vCPUs (AMD EPYC).", "r²SCAN+rVV10 single point with independent-particle optics (26 atoms, 4×4×4 k-mesh, 1 k-point for the optics, 79 empty bands, spin-polarised): 94 s on 16 vCPUs (AMD EPYC).", "Together these used 2.3 vCPU-hours."]}}